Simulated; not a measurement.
{"step": "RuCl4* + BH2* → RuCl3* + BH2Cl*", "face": "Ru(0001)", "about": "Part of a network of reactions for the thermal atomic layer deposition of Ru on itself. The slab was cut from the crystal at rev-vdW-DF2's lattice (a = 2.711, c = 4.276 Å), and is 6.4 Å thick, with its lowest 50% of atoms held. In rev-vdW-DF2's tests of this slab with Cl, CO and an adatom, a finer k-mesh than the energies' moved an energy of adsorption by up to 0.01 eV (0.5%), a wider cell (where the site was the same) by 0.01 eV (0.6%), and more held layers by 0.07 eV (3.3%), where the percentages are of those energies' mean size.", "method": "Plane-wave PAW DFT in our DFT code. rev-vdW-DF2 made the structures and vibrations, from starts that learned potentials proposed, and r²SCAN+rVV10, optB88-vdW and RPBE are single points on those structures. optB88-vdW is close kin to rev-vdW-DF2, so their agreement shows little, and RPBE has no dispersion, so it binds large fragments too weakly. A star marks what is adsorbed. Each fragment is alone in its cell on a clean face, where a film that grows is crowded and rough. Energies are electronic, with no zero-point energy unless they say so. The slab is Ru64, with its lowest 32 atoms held, in a cell of 1.02 nm² by 22.5 Å, with a dipole correction. Its k-mesh is 2×2 shifted for structures and 3×3 shifted for energies, which are extrapolated from a Gaussian smearing of 0.2 eV. Each energy had a search for lower electronic states. rev-vdW-DF2's also tested for a magnet, and the other methods have spin only where it found one. Wavenumbers are with the slab held still, so by the reduced mass the stretch of a bond to one of its atoms is too low, by up to about half where that atom is much the lighter. Reactants and products are each at their lowest found, and apart, from runs that aren't among those timed here. For a metal complex that any cycle doses, a whole silane, H2, O2, O3 and N2O, that is only among the forms in which it lands from the gas. Atoms count as bonded within 1.22 times the sum of their covalent radii plus 0.1 Å, and hollows of different stacking aren't told apart.", "search": "The learned potential PET-MAD began 18 scans and 40 guesses with the bonds half made, and refined the lowest, which it also tried at 24 other places. Another learned potential climbed from 32 copies of the lowest tops. DFT tried 2 of the lowest paths, and a lower one may exist. Moves between sites and conformers are taken to be faster than the step. One calculator jumped between all these structures, which is the likely cause of any warning on its trajectory's energy.", "known_errors": ["Against 15 barriers of small molecules on Ru, Rh, Ir and NiAl, derived from measurements (three are those of functionals that match molecular beams, one of them RPBE), the mean absolute error was 0.41 eV (46% of the mean size) in rev-vdW-DF2, 0.50 (55%) in r²SCAN+rVV10, 0.35 (39%) in optB88-vdW and 0.16 (18%) in RPBE. On average rev-vdW-DF2 put the 7 from the gas 0.56 eV (77%) too low, the 5 splittings on the surface 0.29 eV (31%) too low and the 3 recombinations 0.28 eV (22%) too high. In rev-vdW-DF2, 29 differences between them of over 0.2 eV (0.87 on average) were 58% off, and 86% had the right sign. So rev-vdW-DF2 missed our pass mark (0.2 eV and 25%, with differences under 50% off and 85% right in sign). RPBE met it. Trends between faces are barely tested. No measured case had a halogen, a precursor or a large ligand, or was on Mo or a silicide.", "In all 26 whole reactions that were checked against tabulated enthalpies (of metal halides, carbonyls and RuO₄), all four methods put the way from the gaseous precursor to the film too far uphill, by a mean 1.6 to 1.9 eV a molecule (47% to 57% of the mean size). Their spread doesn't show this error, and how it's shared among the steps is unknown.", "A random 162 steps were searched again on PET-MAD alone, about three times as hard and from another seed. In rev-vdW-DF2 its top was over 0.1 eV lower (about 14% of a typical barrier) in 24, and that much higher in 11. Only 10 of the lower ones were converged saddles that lead to the products, and those were at most 0.5 eV lower.", "As a test of the program alone, VASP made r²SCAN+rVV10 single points on the same structures for 1099 steps of smaller fragments without spin. Its barriers differed from our DFT code's by a mean 0.004 eV (0.6% of their mean size), and by at most 0.03."], "outcome": "The top is a saddle that was converged on DFT's forces, with a negative curvature along its mode. DFT relaxations from its two sides gave the structures before and after it. Those could stop at 0.05 eV/Å, so either may be a shelf and no true minimum.", "top_above_the_reactants_eV": {"rev-vdW-DF2": 0.56, "r²SCAN+rVV10": 0.51, "optB88-vdW": 0.59, "RPBE": 0.61, "range": "0.10 eV, 18% of their mean size (0.08 eV without RPBE)"}, "reaction_energy_eV": {"rev-vdW-DF2": 0.39, "r²SCAN+rVV10": 0.56, "optB88-vdW": 0.39, "RPBE": 0.18, "range": "0.38 eV, 100% of their mean size (0.17 eV without RPBE)", "signs": "agree"}, "rates": {"about": "By transition-state theory, at kT/h over the highest in free energy of the top and the two sides, with no tunnelling, diffusion or count of equivalent paths. Where two fragments meet, a constant is per site, and is to be multiplied by both coverages. The adsorbate's atoms vibrate harmonically on a rigid slab, with imaginary modes and those under 50 cm⁻¹ raised to that, which understates the entropy of what is loosely bound.", "°C": [200, 300, 400], "forward": {"rev-vdW-DF2_zero_point_change_to_the_top_eV": -0.02, "rev-vdW-DF2_prefactor_over_the_top_at_300_°C_per_s": "1.9e+13", "log10_rate_constant_per_s": {"rev-vdW-DF2": [7.5, 8.5, 9.3], "r²SCAN+rVV10": [7.9, 9.0, 9.6], "optB88-vdW": [7.2, 8.3, 9.0], "RPBE": [7.0, 8.1, 8.9], "range": [0.9, 0.9, 0.7], "range_without_RPBE": [0.7, 0.7, 0.6]}}, "backward": {"rev-vdW-DF2_zero_point_change_to_the_top_eV": -0.03, "rev-vdW-DF2_prefactor_over_the_top_at_300_°C_per_s": "1.7e+12", "log10_rate_constant_per_s": {"rev-vdW-DF2": [10.7, 11.0, 11.2], "r²SCAN+rVV10": [13.0, 13.0, 12.9], "optB88-vdW": [10.4, 10.8, 11.0], "RPBE": [8.0, 8.8, 9.3], "range": [5.0, 4.2, 3.6], "range_without_RPBE": [2.6, 2.2, 1.9]}}}, "in_rev-vdW-DF2": {"apart": {"RuCl4*": "Ru to 3 Ru; Cl to 1 Ru (×2); Cl to 2 Ru (×2)", "BH2*": "B to 3 Ru; H to 1 Ru (×2)", "RuCl3*": "Ru to 3 Ru; Cl to 1 Ru (×2); Cl to 2 Ru", "BH2Cl*": "B to 3 Ru; H to 1 Ru (×2); Cl to 1 Ru"}, "along_the_path": {"before": {"eV_against_the_top_on_the_structures_mesh": -0.24, "parting_Ru1–Cl4_Å": 2.37, "forming_Cl4–B6_Å": 2.97, "bonded": "Ru to 3 Ru; Cl to 1 Ru (×2); Cl to 2 Ru (×2); B to 3 Ru; H to 1 Ru (×2)"}, "top": {"eV_against_the_top_on_the_structures_mesh": 0.0, "parting_Ru1–Cl4_Å": 2.54, "forming_Cl4–B6_Å": 2.3, "bonded": "Ru to 3 Ru; Cl to 2 Ru; Cl to 3 Ru; Cl to 1 Ru (×2); B to 3 Ru; H to 1 Ru (×2)"}, "after": {"eV_against_the_top_on_the_structures_mesh": -0.84, "parting_Ru1–Cl4_Å": 3.94, "forming_Cl4–B6_Å": 1.85, "bonded": "Ru to 4 Ru; Cl to 1 Ru (×3); Cl to 3 Ru; B to 3 Ru; H to 1 Ru (×2)"}}, "at_the_top": {"bonds_to_the_slab_Å": {"Ru1–Ru(s)": [2.52, 2.63, 2.67], "Cl2–Ru(s)": [2.51, 2.59], "Cl3–Ru(s)": [2.46, 2.46, 2.47], "Cl4–Ru(s)": [2.49], "Cl5–Ru(s)": [2.5], "B6–Ru(s)": [2.09, 2.11, 2.18], "H7–Ru(s)": [1.83], "H8–Ru(s)": [1.92]}, "own_bonds_Å": {"Ru1–Cl2": 2.43, "Ru1–Cl4": 2.54, "Ru1–Cl5": 2.38, "Cl4–B6": 2.3, "B6–H7": 1.32, "B6–H8": 1.29}, "bader_charge_e": -1.37, "bader_charges_e": {"Ru1": 0.44, "Cl2": -0.45, "Cl3": -0.43, "Cl4": -0.44, "Cl5": -0.46, "B6": 0.8, "H7": -0.39, "H8": -0.44}, "work_function_eV": {"clean": 5.3, "with_it": 4.9}, "d_band_centre_of_the_bonded_atoms_when_clean_eV": -1.46, "moment_of_the_cell_μB": 0.79, "largest_move_of_a_slab_atom_Å": 0.12, "wavenumbers_cm-1": "92i 39 63 79 100 123 133 140 157 169 184 189 220 233 250 305 401 447 603 715 833 1167 1802 1962", "structure_Å": "Ru1 0.00 0.00 2.10; Cl2 1.47 -1.94 2.15; Cl3 2.97 1.51 1.93; Cl4 -2.04 -1.46 2.54; Cl5 -0.59 2.30 2.28; B6 -3.92 -0.77 1.42; H7 -3.86 0.49 1.82; H8 -4.89 -1.45 1.93; Ru(s) 1.55 0.69 0.10; Ru(s) 0.21 -1.63 -0.01; Ru(s) -1.11 0.67 -0.06; Ru(s) 2.91 -1.69 0.02; Ru(s) 4.27 0.72 -0.01; Ru(s) 2.94 3.07 0.01; Ru(s) -2.46 -1.70 0.10; Ru(s) 0.18 3.06 0.02; Ru(s) -5.25 -1.70 0.07; Ru(s) -3.85 0.78 0.02"}}, "notes": ["Past the top further bonds part, to give RuCl2* + BH2Cl* + Cl*, so the path doesn't end at the equation's products, and any backward rate follows only from detailed balance.", "In r²SCAN+rVV10 the top lies below the reactants or the products, so the barrier is only the rise to the higher of those."], "run_times": ["a search for a fragment's poses with the learned potential PET-MAD (69 atoms): 851 s on 16 vCPUs (AMD EPYC).", "a search for a step's saddles with the learned potential PET-MAD (72 atoms): 2,007 s on 16 vCPUs (AMD EPYC).", "rev-vdW-DF2 search for a saddle and its ends in our DFT code, with the learned potential PET-MAD choosing the steps, 2 runs (72 atoms): 1,456 to 1,511 s each on 16 vCPUs (AMD EPYC, Intel Xeon).", "rev-vdW-DF2 relaxation of a slab in our DFT code (64 atoms): 29 s on 16 vCPUs (AMD EPYC).", "rev-vdW-DF2 single point on a slab in our DFT code, with a search for lower electronic states, 3 runs (64 to 72 atoms): 16 to 310 s each on 16 vCPUs (AMD EPYC).", "r²SCAN+rVV10 single point on a slab in our DFT code, with a search for lower electronic states, 2 runs (64 to 72 atoms): 130 to 621 s each on 16 vCPUs (AMD EPYC).", "optB88-vdW single point on a slab in our DFT code, with a search for lower electronic states, 2 runs (64 to 72 atoms): 32 to 209 s each on 16 vCPUs (AMD EPYC).", "RPBE single point on a slab in our DFT code, with a search for lower electronic states, 2 runs (64 to 72 atoms): 24 to 230 s each on 16 vCPUs (AMD EPYC).", "searches for saddles and their ends with a learned potential, and not DFT (72 atoms): 12 s on one shared H100.", "rev-vdW-DF2 force constants of an adsorbate by finite differences in our DFT code, 2 runs (72 atoms): 729 to 1,840 s each on 16 vCPUs (AMD EPYC, Intel Xeon)."]}